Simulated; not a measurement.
{"formula": "Na2S5", "space_group": "Pnma", "property": "lattice thermal conductivity", "of": {"temperature_K": 600}, "method": {"name": "the phonons' Boltzmann equation with three-phonon, four-phonon and isotope scattering, and wave-like tunnelling between branches, on forces from r²SCAN", "program": "The DFT code, phono3py 4.13 and FourPhonon 1.3, with our own scripts for the force constants", "known_error": "In our tests near 300 K, some in PBEsol, crystals that were too anharmonic for this method or had imaginary modes came out at 0.3 to 4 times the measured value."}, "notes": ["An element's sites are numbered in the order in which the structure lists them.", "Wavevectors q are in the reciprocal axes of the conventional cell.", "The remaining notes are on the crystal's structure and ground state.", "The gap in r²SCAN is typically 20 to 30% too narrow, by our tests."], "caution": "Some of these results are doubtful; see the notes after them.", "values": {"conductivity_W_per_m_K": null}, "structure": {"cell": {"a": 7.689, "b": 14.558, "c": 5.806}, "sites": [["Na", "4a", 0, 0, 0], ["Na", "4c", 0.0542, 0.25, 0.2085], ["S", "4c", 0.3591, 0.25, 0.7252], ["S", "8d", 0.0424, 0.6342, 0.3877], ["S", "8d", 0.2031, 0.6027, 0.6617]], "relaxed_in": "r²SCAN", "starting_structure": "a measured one from the Crystallography Open Database"}, "ground_state": {"method": "r²SCAN", "program": "dft", "energy_above_hull_meV_per_atom": 0, "magnetic_order": "none"}, "notes_on_the_results": {"notes": ["The conductivity isn't settled, since in displacements as large as thermal motion's at 600 K the cubic forces are 33.7% of the harmonic ones, and we trust force constants of the lattice at rest only up to 30%. The fitted force constants give no imaginary phonon.", "Its phonons' widths are on average 15.3% of their frequencies, counting none as over 100%, where we trust this perturbation theory only up to 8%. Without four-phonon scattering, whose calculated rates are unsure once they are so high, the mean width would be 7.1%. The solution itself came to 0.58 W/(m K), as a mean over directions. That and the figures below may be far off, and count as no values. In our tests, crystals that were too anharmonic mostly came out at 0.4 to 0.9 times their measured conductivities, but CuI at 4 times. The force constants were fitted to the forces in 50 randomly displaced supercells, with Born charges found by perturbation theory with r²SCAN.", "By direction, the solution came to 0.56 W/(m K) along a, 0.60 along b and 0.59 along c.", "The heat capacity is 1.74 MJ/(m³ K). In displacements as large as classical thermal motion's, the cubic forces are 34% of the harmonic ones. The strongest bonds set that figure, which says little of a loosely held atom. Over all the modes, most of which carry little heat, the phonons' widths are on average 15.3% of their frequencies, and would be 7.1% without four-phonon scattering. Four-phonon collisions make 21% of the scattering of those that carry the heat.", "Half of the heat is carried by phonons below 38 cm⁻¹, and nine tenths below 85, in a spectrum that reaches 495 and whose widest gap runs from 281 to 387. Half is carried by free paths of over 4.4 nm, in modes that hold 0.82% of the heat capacity. Half is carried by phonons that are faster than 2.0 km/s, and half by those that live longer than 2.0 ps. These medians follow whichever modes still carry the heat, so more scattering can raise them.", "By frequency, in steps of 20 cm⁻¹ from zero, the shares of the heat are 10, 43, 26, 9, 5 and 3%, with 4% above 120. By branch, counted from the lowest at each wavevector, the first 6 carry 24, 21, 17, 8, 8 and 2%, and the other 78 together 20%.", "These are the 8 modes with the largest shares of the heat on this mesh of 189 wavevectors, each with its number of equivalent wavevectors, its frequency, speed and lifetime, and their joint share: branch 3 at q = (1/7, 0, 0), ×2, 24 cm⁻¹, 3.8 km/s, 9.2 ps, 5.1%; branch 2 at q = (1/7, 1/3, 1/9), ×8, 28 cm⁻¹, 2.2 km/s, 4.8 ps, 3.3%; branch 1 at q = (1/7, 1/3, 0), ×4, 24 cm⁻¹, 2.3 km/s, 7.1 ps, 3.1%; branch 3 at q = (1/7, 0, 1/9), ×4, 34 cm⁻¹, 3.6 km/s, 3.3 ps, 3.1%; branch 3 at q = (0, 0, 1/9), ×2, 24 cm⁻¹, 3.6 km/s, 5.2 ps, 2.8%; branch 2 at q = (0, 1/3, 1/9), ×4, 22 cm⁻¹, 2.1 km/s, 7.2 ps, 2.7%; branch 1 at q = (0, 0, 1/9), ×2, 14 cm⁻¹, 2.2 km/s, 13 ps, 2.4%; branch 1 at q = (1/7, 0, 0), ×2, 13 cm⁻¹, 2.0 km/s, 14 ps, 2.4%. The modes nearest Γ also stand for the longer waves that the mesh misses, so their shares, and those of the lowest frequencies, depend on the mesh. The four-phonon rates are sampled at random, so the lifetime and share of a mode that is scattered mostly that way can be far off.", "It would be 15% higher without four-phonon scattering, the same with one isotope of each element, and the same by relaxation times. Tunnelling between modes gives 52% of it, or 0.31 W/(m K), which is left out of the shares of the heat above. Our own correction for the longest sound waves, which phono3py's mesh samples poorly, gives 7% of the conductivity. In grains of 100 nm, whose walls scatter every phonon, it is 0.56 W/(m K), or 97% as much. That includes 0.31 W/(m K) of tunnelling, which was calculated again with the walls' scattering added to the modes' widths. Of the heat in those grains, tunnelling aside, half is carried below 40 cm⁻¹ and nine tenths below 88, and the lowest three branches carry 60%. With tunnelling, the conductivity within such a grain is 0.53 W/(m K) along a, 0.58 along b and 0.57 along c. Tunnelling isn't calculated again for the mean values without four-phonon scattering and with one isotope of each element, but is held at 0.31 W/(m K).", "By the fitted force constants, the lowest optical mode at Γ is 39 cm⁻¹, moving the atoms mostly along a, with 84% of its kinetic energy on S (34% on S2 and 25% on S1) and 16% on Na (16% on Na2); and the lowest mode of the waves that double the cell, at q = (0, 1/2, 0), is 25 cm⁻¹, moving the atoms mostly along a, with 79% of its kinetic energy on S (32% on S2 and 29% on S3) and 21% on Na (12% on Na2). Under 40 cm⁻¹ the fit can be off by tens of cm⁻¹, and can hide a weak instability. A mode can be low because its atoms are heavy, so these shares needn't show which atom is held most loosely.", "At 600 K its phonons are strongly damped. Heat then also shifts their frequencies, which is left out, and can change the value by a third or more.", "A separate calculation of its harmonic spectrum, by frozen waves, found no imaginary mode at its own wavevectors."]}, "run_times": {"this_property": ["Drawing of randomly displaced supercells: 3 s on 4 vCPUs (AMD EPYC).", "r²SCAN single point, 54 runs: from 9 s (84 atoms, 3 k-points) to 37 s (140 atoms, 6 k-points) on 16 vCPUs (AMD EPYC), summing to 16 min.", "r²SCAN DFPT permittivity and Born charges with their ground state (28 atoms, 24 k-points, further k-points of its own for the field's response): 36 s on 16 vCPUs (AMD EPYC).", "phono3py and FourPhonon, phonon Boltzmann transport with three-phonon scattering and randomly sampled four-phonon processes, after a fit of force constants to given forces (28 atoms, 189 three-phonon q-points): 7.7 min on 16 vCPUs (AMD EPYC).", "Together these used 6.5 vCPU-hours."]}}